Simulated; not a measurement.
{"formula": "Cu3PS4", "space_group": "Pmn2_1", "property": "effective masses", "method": {"name": "r²SCAN without spin–orbit coupling or phonons, as the bare bands' conductivity masses, averaged over each edge's carriers at 300 K", "program": "The DFT code and BoltzTraP2 26.3.1", "known_error": "In our tests against HSE06 with spin–orbit coupling, r²SCAN's mean masses were 8% off for the electrons of 12 semiconductors and 13% off for the holes of nine, which were mostly too light."}, "notes": ["A carrier's mass is the harmonic mean over directions.", "The distance to the next band is the least at one k-point, among the states within 0.1 eV of the edge.", "Coordinates of k are in the reciprocal axes of the conventional cell.", "The remaining notes are on the crystal's structure and ground state.", "r²SCAN puts Cu's and Ag's filled d levels too high, so such a compound's gap is typically 0.6 to 1.1 eV too narrow, and can close."], "caution": "Some of these results are doubtful; see the notes after them.", "structure": {"cell": {"a": 7.219, "b": 6.291, "c": 6.039}, "sites": [["Cu", "2a", 0, 0.1514, 0], ["Cu", "4b", 0.247, 0.3248, 0.4923], ["P", "2a", 0, 0.8256, 0.5026], ["S", "2a", 0, 0.1355, 0.6231], ["S", "2a", 0, 0.8213, 0.1581], ["S", "4b", 0.2372, 0.668, 0.6182]], "relaxed_in": "r²SCAN", "starting_structure": "a measured one from the Crystallography Open Database"}, "values": {"electron_mass_mₑ": 0.85, "electron_masses_by_direction_mₑ": {"along a": 0.43, "along c": 1.0, "along b": 3.8}, "electron_density_of_states_mass_mₑ": 1.9, "effective_density_of_conduction_states_at_300_K_per_cm3": 6.6e+19, "conduction_bottom_at": "near k = (0, 0, 0.4)", "distance_to_the_next_conduction_band_eV": 0.0, "hole_mass_mₑ": 1.1, "hole_masses_by_direction_mₑ": {"along a": 0.77, "along b": 1.2, "along c": 1.4}, "hole_density_of_states_mass_mₑ": 1.4, "effective_density_of_valence_states_at_300_K_per_cm3": 4.2e+19, "valence_top_at": "zone-boundary point k = (0, 0.5, 0)", "distance_to_the_next_valence_band_eV": 0.0}, "ground_state": {"method": "r²SCAN", "program": "dft", "energy_above_hull_meV_per_atom": 0, "magnetic_order": "none"}, "notes_on_the_results": {"notes": ["HSE06 puts the valence top at Γ, so the holes' masses may differ from these."]}, "run_times": {"this_property": ["r²SCAN single point with band energies, 2 runs (16 atoms, 36 k-points): 13 s (bands at 1 k-point) and 40 s (bands at 45 k-points) on 4 vCPUs (AMD EPYC).", "r²SCAN single point with band energies, 5 runs (16 atoms, 36 k-points): from 30 s (bands at 247 k-points) to 70 s (bands at 320 k-points) on 16 vCPUs, summing to 3.6 min.", "BoltzTraP2, band interpolation and Boltzmann transport (16 atoms, 6 bands, 728 irreducible k-points): 19 s on 4 vCPUs (AMD EPYC).", "Together these used 63 vCPU-minutes."]}}